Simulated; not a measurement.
{"formula": "LaRuPd2Al4", "space_group": "R-3m", "property": "plasma frequency and Fermi velocity", "method": {"name": "r²SCAN", "program": "The DFT code and BoltzTraP2 26.3.1", "known_error": "In our tests on 28 metals, its plasma frequencies missed the measured ones by 13% in the median and were mostly too high, most of all in the magnets Fe and FeSn, at 1.7 and 2.6 times the measured."}, "notes": ["BoltzTraP2 interpolated the bands from 438 irreducible k-points. The sums over the Fermi surface are at 300 K, without spin–orbit coupling. The plasma frequency is Drude's, unscreened. All electrons are taken to have one mean free path λ, which isn't calculated. Correlations that make electrons heavier are left out."], "values": {"plasma_frequency_eV": 4.02, "rms_fermi_velocity_1e5_m_per_s": 4.96, "resistivity_times_mean_free_path_1e-16_ohm_m2": 16.8, "lowest_plasma_frequency_eV": 2.3, "highest_plasma_frequency_eV": 4.65, "resistivity_times_mean_free_path_along_best_axis_1e-16_ohm_m2": 12.9, "resistivity_times_mean_free_path_along_worst_axis_1e-16_ohm_m2": 41.7}, "structure": {"cell": {"a": 4.229, "c": 27.716}, "sites": [["La", "3a", 0, 0, 0], ["Ru", "3b", 0, 0, 0.5], ["Pd", "6c", 0, 0, 0.2311], ["Al", "6c", 0, 0, 0.1363], ["Al", "6c", 0, 0, 0.4094]], "relaxed_in": "r²SCAN", "starting_structure": "a calculated one from the Alexandria database"}, "ground_state": {"method": "r²SCAN", "program": "dft", "energy_above_hull_meV_per_atom": 69, "magnetic_order": "none"}, "notes_on_the_results": {"notes": ["The plasma frequency is 4.65 eV in the ab plane and 2.30 along c, with a root mean square of 4.02. On their own k-mesh, these sums have 0.45 states per eV and atom at the Fermi level.", "The resistivity times λ is 12.9 × 10⁻¹⁶ Ω m² in the ab plane and 41.7 along c, with a harmonic mean of 16.8."]}, "run_times": {"this_property": ["r²SCAN single point with band energies (8 atoms, 392 k-points, bands at 66 k-points): 8 s on 4 vCPUs (AMD EPYC).", "r²SCAN single point with band energies, 4 runs (8 atoms, 392 k-points): from 7 s (bands at 169 k-points) to 11 s (bands at 438 k-points) on 16 vCPUs (AMD EPYC), summing to 35 s.", "BoltzTraP2, band interpolation and Boltzmann transport, 3 runs (8 atoms, 4 bands): from 4 s (66 irreducible k-points) to 4 s (438 irreducible k-points) on 4 vCPUs (Intel Xeon), summing to 12 s.", "Together these used 11 vCPU-minutes."]}}